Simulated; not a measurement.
{"what": "The passage of one Li atom through monolayer 1H-TaS₂ with one S vacancy in the upper face.", "series": ["Metals through monolayer 1H-TaS₂ with one S vacancy in the upper face (the metal changes)", "Li through openings in monolayer 1H-TaS₂ (the opening changes)", "Li through sheets with one chalcogen vacancy in the upper face (the sheet changes)"], "method": "Plane-wave PAW DFT in our DFT code, with a smooth cutoff about 330 eV, Gaussian smearing of 0.1 eV, a dipole correction and a search for lower electronic states at each minimum and top. Structures, and every value that names no other method, are from rev-vdW-DF2 on a shifted 2×2 k-mesh, at its own lattice constant. The values of r²SCAN+rVV10, RPBE are single points at those structures, and not their own minima or saddles. RPBE has no dispersion. In our tests r²SCAN+rVV10 made cells of this sheet magnetic with no guest, which is probably false and makes that method's values noisy. Each value under energies includes the change that rev-vdW-DF2 gave on a shifted 4×4 k-mesh. The periodic cell is neutral, with one guest, and the sheet free-standing, with no substrate, metal film or field. Energies are static, with no zero-point or thermal terms, and with collinear spin and no spin–orbit coupling.", "search": "The learned potential PET-MAD-S 1.6 proposed the structures: it dropped the atom on up to ten spots of each face (or of one, where they're alike) and put it at 16 random places in the sheet, all within 2.5 Å of the defect's middle, and relaxed 14 ways through, of which 1 had its minima relaxed in DFT. The minima and tops given here were then relaxed in rev-vdW-DF2, with every atom free and the cell fixed, the tops by a climbing elastic band. The atom was also dropped into the widest channel in rev-vdW-DF2 itself. The path is the lowest over all those hops, which may be joined through copies by symmetry. Hops that looked far lower than the highest weren't climbed. No path was tried on which the atom stays behind in place of one of the sheet's, so a lower route may exist.", "lab_check": "The barriers are unchecked, as we found no measured one for a metal's passage through a known opening. Against related measurements, mostly on supported sheets or bulk crystals, r²SCAN+rVV10 missed two of our marks. Taking a top under the free atom's energy plus 0.3 eV as passable, it gave 4 of 5 reported outcomes (3 of them inferred with DFT's help), but not the only one that was blocked, Au at bilayer silica. For K on graphene it gave a binding 46% (0.46 eV) stronger, and a height just over 7% lower, than those on graphite, against marks of 25% and 7%. It met our marks on 6 bond lengths in graphene's holes (1.2% off on average; 4 are EXAFS fits of N-doped carbon powders) and on adatoms' sites and magnetism (5 of 6 right, but not Co's site).", "known_errors": "The search can miss a lower path or minimum. A second one, with other random starts and twice the effort, moved 5 of 58 random cases' barriers by over 0.1 eV: one down by 0.4 eV (53%), and four up by 8 to 14%. Another learned potential led DFT to a barrier over 0.1 eV lower in 2 of 27 (by 4 to 5%), and to such a deeper minimum in 1 of 28 (by 7% of its binding). Cells about twice as large moved 10 barriers by 0.05 eV on average (1.5% of their mean, but 45% of the smallest), and their binding energies by up to 7%, though the cases that depend most on the k-mesh weren't among them. In 4 cases VASP, on the same structures, differed by up to 0.02 eV in the barrier (at most 8%) and up to 0.13 eV in the binding energy (29% of that one).", "definitions": "A minimum counts if the guest has pulled none of the sheet's atoms from its place and lies within 3.3 Å of the defect's axis, or else only where no other was found. A landing is the lowest such one that an atom dropped from that side relaxed into, which can lie within the sheet, or at which the proposed paths stopped at over 2.1 Å from the middle on that side, if the way from there has the same top. A barrier is the path's top over that landing, so it leaves out the energy to get away again afterwards. The binding energy is the free atom's and the empty sheet's, less that of the deepest minimum that counts, which needn't lie on the path. A height is over the sheet's middle plane, as that lies about the atom. The solid metal is bcc Li.", "empty_sheet": {"cell": "Ta16S31", "unstrained_lattice_constant_A": 3.325, "faces_are_alike": false, "widest_straight_channel_radius_to_the_nuclei_A": 1.9, "cell_moment_muB": {"rev-vdW-DF2": 0.0, "r²SCAN+rVV10": 0.07, "RPBE": 0.0}, "work_function_of_the_upper_face_eV": 5.92, "about": "This is the lowest form that was found from starts near the plain cut. One whose atoms have hopped to other sites could be lower.", "largest_move_as_the_opening_relaxed_A": 0.66}, "free_atom_moment_muB": {"rev-vdW-DF2": 1.0, "r²SCAN+rVV10": 1.0, "RPBE": 1.0}, "energies": {"barrier_from_above_eV": {"rev-vdW-DF2": 3.73, "r²SCAN+rVV10": 3.86, "RPBE": 3.77}, "barrier_from_below_eV": {"rev-vdW-DF2": 3.48, "r²SCAN+rVV10": 3.61, "RPBE": 3.53}, "binding_energy_eV": {"rev-vdW-DF2": 3.3, "r²SCAN+rVV10": 3.42, "RPBE": 3.04}, "top_over_the_free_atom_eV": {"rev-vdW-DF2": 0.43, "r²SCAN+rVV10": 0.44, "RPBE": 0.73}, "deepest_minimum_over_the_solid_metal_eV": {"rev-vdW-DF2": -1.74}, "top_over_the_solid_metal_eV": {"rev-vdW-DF2": 1.99}, "deepest_minimum_over_an_adatom_on_the_perfect_sheet_eV": {"rev-vdW-DF2": 0.28, "r²SCAN+rVV10": 0.1, "RPBE": 0.22}, "top_over_an_adatom_on_the_perfect_sheet_eV": {"rev-vdW-DF2": 4.02, "r²SCAN+rVV10": 3.96, "RPBE": 4.0}}, "agreement": {"barrier_from_above": "The 3 functionals span 0.13 eV (3% of rev-vdW-DF2's value), and agree on the sign.", "binding_energy": "The 3 functionals span 0.38 eV (12% of rev-vdW-DF2's value), and agree on the sign.", "top_over_the_free_atom": "The 3 functionals span 0.30 eV (70% of rev-vdW-DF2's value), and agree on the sign."}, "rates": {"about": "log₁₀ of the passages a second of an atom at the upper landing, by Arrhenius's law with an assumed, and not calculated, attempt frequency of 10¹³ per second. It leaves out getting away on the far side, and the atom's leaving by easier ways.", "at_100_C": {"rev-vdW-DF2": -37.4, "r²SCAN+rVV10": -39.1, "RPBE": -37.9, "spread_in_decades": 1.8}, "at_400_C": {"rev-vdW-DF2": -14.9, "r²SCAN+rVV10": -15.9, "RPBE": -15.2, "spread_in_decades": 1.0}}, "landing_from_above": {"height_A": 3.04, "nearest_neighbours_A": {"S": [2.36, 2.42, 2.42], "Ta": [3.06]}, "guest_hirshfeld_moment_muB": 0.0, "guest_bader_charge_e": 0.9, "largest_move_of_a_sheet_atom_A": 0.07, "cell_moment_muB": {"rev-vdW-DF2": 0.0, "r²SCAN+rVV10": 0.23, "RPBE": 0.0}, "work_function_of_the_upper_face_eV": 5.16}, "landing_from_below": {"height_A": -3.01, "nearest_neighbours_A": {"S": [2.38, 2.38], "Ta": [2.98]}, "guest_hirshfeld_moment_muB": 0.0, "guest_bader_charge_e": 0.9, "largest_move_of_a_sheet_atom_A": 0.1, "cell_moment_muB": {"rev-vdW-DF2": 0.0, "r²SCAN+rVV10": 0.83, "RPBE": 0.0}, "work_function_of_the_upper_face_eV": 5.88}, "top_of_the_path": {"height_A": -0.27, "nearest_neighbours_A": {"S": [2.05, 2.31, 2.38, 2.4, 2.52], "Ta": [2.27, 2.4, 2.42]}, "guest_hirshfeld_moment_muB": 0.0, "guest_bader_charge_e": 0.79, "largest_move_of_a_sheet_atom_A": 0.42, "cell_moment_muB": {"rev-vdW-DF2": 0.0, "r²SCAN+rVV10": 1.04, "RPBE": 0.0}, "work_function_of_the_upper_face_eV": 5.86, "energy_of_bending_the_sheet_alone_eV": 1.56}, "path": {"about": "From above to below, in rev-vdW-DF2, without the finer mesh. Energies count from the landing from above, and the images' include the smearing's entropy.", "steps": [{"minimum_eV": 0.0, "height_A": 3.04, "nearest_neighbours_A": {"S": [2.36, 2.42, 2.42], "Ta": [3.06]}}, {"hop": "not climbed, as it looked far lower than the highest"}, {"minimum_eV": 0.25, "height_A": 2.7, "nearest_neighbours_A": {"S": [2.36, 2.36, 2.5]}}, {"hop": "climbed", "top_eV": 3.75, "images_height_A": [2.7, 2.44, 1.91, 1.22, 0.6, -0.27, -1.23, -2.09, -2.77], "images_eV": [0.26, 0.42, 0.66, 1.58, 3.02, 3.75, 2.62, 0.74, 0.26], "images_cell_moment_muB": [0, 0, 0, 0, 0, 0, 0, 0, 0]}, {"minimum_eV": 0.25, "height_A": -2.77, "nearest_neighbours_A": {"S": [2.36, 2.36, 2.49]}}, {"hop": "not climbed, as it looked far lower than the highest"}, {"minimum_eV": 0.24, "height_A": -3.01, "nearest_neighbours_A": {"S": [2.38, 2.38], "Ta": [2.98]}}], "crosses_this_far_from_the_axis_A": 2.0}, "structures": {"about": "Cartesian positions in Å, from rev-vdW-DF2, of the guest and of 24 of the sheet's atoms about its way.", "cell": [[13.302, 0.0, 0.0], [-6.651, 11.52, 0.0], [0.0, 0.0, 17.0]], "empty": ["Ta -1.92 1.11 -0.05", "S 0.00 0.00 -0.91", "Ta -3.37 3.79 0.00", "S -1.64 2.89 1.57", "S -1.68 2.93 -1.62", "Ta 0.00 -2.22 -0.06", "S 1.67 -2.86 1.57", "S 1.70 -2.92 -1.63", "Ta 1.93 1.11 -0.06", "S 3.31 -0.02 1.57", "S 3.38 -0.01 -1.63", "Ta 0.00 3.83 -0.02", "S 1.64 2.88 1.57", "S 1.68 2.93 -1.63", "Ta 3.33 -1.92 -0.02", "S -4.97 -2.87 1.56", "S -4.98 -2.88 -1.57", "Ta -4.97 1.02 0.00", "S -3.32 -0.02 1.57", "S -3.37 -0.01 -1.62", "Ta -1.61 -4.81 0.00", "Ta -3.32 -1.92 -0.02", "S -1.67 -2.86 1.57", "S -1.70 -2.92 -1.63"], "landing_from_above": ["Li -3.38 -1.95 3.02", "Ta -1.88 1.11 -0.07", "S 0.01 0.00 -0.97", "Ta -3.36 3.79 0.01", "S -1.63 2.87 1.57", "S -1.68 2.93 -1.63", "Ta 0.01 -2.19 -0.07", "S 1.67 -2.85 1.57", "S 1.69 -2.92 -1.63", "Ta 1.92 1.11 -0.07", "S 3.30 -0.02 1.57", "S 3.38 -0.01 -1.63", "Ta 0.01 3.84 -0.02", "S 1.64 2.87 1.57", "S 1.68 2.93 -1.63", "Ta 3.32 -1.91 -0.02", "S -4.99 -2.88 1.56", "S -4.99 -2.88 -1.56", "Ta -4.97 1.01 0.00", "S -3.30 -0.01 1.58", "S -3.38 -0.01 -1.62", "Ta -1.61 -4.82 0.00", "Ta -3.32 -1.92 -0.04", "S -1.66 -2.87 1.58", "S -1.69 -2.93 -1.62"], "landing_from_below": ["Li -1.59 0.92 -2.90", "Ta -1.92 1.11 0.05", "S -0.02 0.01 -0.95", "Ta -3.36 3.80 0.00", "S -1.64 2.91 1.60", "S -1.67 2.92 -1.61", "Ta 0.01 -2.21 -0.05", "S 1.68 -2.86 1.57", "S 1.69 -2.91 -1.63", "Ta 1.92 1.10 -0.05", "S 3.32 -0.02 1.57", "S 3.37 -0.01 -1.63", "Ta 0.01 3.84 -0.01", "S 1.64 2.88 1.57", "S 1.67 2.93 -1.63", "Ta 3.33 -1.92 -0.03", "S -4.97 -2.87 1.56", "S -4.97 -2.88 -1.57", "Ta -4.97 1.01 0.00", "S -3.35 -0.03 1.60", "S -3.36 -0.01 -1.61", "Ta -1.61 -4.80 -0.01", "Ta -3.32 -1.93 -0.01", "S -1.67 -2.86 1.57", "S -1.70 -2.91 -1.63"], "top_of_the_path": ["Li -1.71 -0.98 -0.22", "Ta -1.98 1.41 -0.34", "S 0.05 0.01 -0.60", "Ta -3.40 3.87 -0.06", "S -1.64 2.87 1.49", "S -1.64 3.11 -1.85", "Ta 0.21 -2.41 0.09", "S 1.80 -2.93 1.72", "S 1.73 -2.91 -1.64", "Ta 2.01 1.15 0.02", "S 3.37 -0.02 1.63", "S 3.37 -0.01 -1.59", "Ta 0.03 3.88 -0.06", "S 1.63 2.92 1.60", "S 1.70 2.92 -1.61", "Ta 3.38 -1.92 0.02", "S -5.13 -2.95 1.64", "S -5.12 -2.97 -1.63", "Ta -4.98 0.99 -0.06", "S -3.20 -0.02 1.40", "S -3.37 -0.11 -1.68", "Ta -1.61 -4.80 0.03", "Ta -3.66 -2.11 0.01", "S -1.71 -2.76 1.57", "S -1.71 -2.87 -1.54"]}, "run_times": ["relaxation with rev-vdW-DF2 in our DFT code (3 atoms): 9 s on 8 vCPUs (AMD EPYC).", "starting structures, relaxed by the learned potential PET-MAD-S 1.6 (47 atoms): 53 s on 4 vCPUs (AMD EPYC).", "rev-vdW-DF2 relaxations in our DFT code, with searches for lower electronic states, 23 runs (47 to 48 atoms): 70 to 327 s each on 16 vCPUs (AMD EPYC, Intel Xeon).", "a search for resting places and paths, by the learned potential PET-MAD-S 1.6 (48 atoms): 681 s on 8 vCPUs (AMD EPYC).", "rev-vdW-DF2 climbing elastic band in our DFT code, with a search for lower electronic states at its top (48 atoms): 415 s on 16 vCPUs (AMD EPYC).", "single points in our DFT code, with searches for lower electronic states, by rev-vdW-DF2, r²SCAN+rVV10, RPBE, 5 runs (1 to 48 atoms): 37 to 1,921 s each on 16 vCPUs (AMD EPYC).", "single points in our DFT code, with searches for lower electronic states, by rev-vdW-DF2 (47 atoms): 88 s on 16 vCPUs (AMD EPYC).", "rev-vdW-DF2 relaxation of the solid metal in our DFT code (1 atoms): 13 s on 8 vCPUs (Intel Xeon)."]}